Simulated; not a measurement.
{"subject": "A step of wet etching: the Si–Si bond of Si(SiH₃)₂(OH)–SiH₃, attacked in water by H₂O₂ with HCl, as an oxidant, with 3 further water molecules", "context": "The cluster is a free molecule that stands for one site of silicon, with no lattice to hold it. The etchant is met in the SC-2 clean. Clusters and etchants are crossed systematically, so this needn't be a workable etch, and one step's rate isn't a film's etch rate.", "cluster_smiles": "O[Si:1]([SiH3])([SiH3])[SiH3:2]", "etchant_smiles": "[OH:3][OH:4].Cl", "numbered_atoms": "1 is the centre, 2 leaves it, and 3 or an atom like it attacks, and parts from 4. Protons on N, O, S and halogens are free to move, so the names are of the starting forms.", "total_charge": 0, "method": {"search": "A learned potential (OrbMol-v2), with a correction for the solvent that we fitted to DFT, searched at random for the complexes, intermediates and saddles, with protons passing directly or by way of the other molecules. It kept only paths on which the named etchant breaks the named bond, though a water may bind the centre too, and which leave the cluster's other bonds whole. So an attack by another of the molecules, on another bond or on a capping group may be faster. Most of that search ran on a quicker network that we taught to copy the potential, which then refined the lowest. All structures are closed shells, so no path by way of radicals, or of the solid's own electrons and holes, was searched.", "structures_and_vibrations": "B3LYP-D4 in PySCF, in a C-PCM continuum of water with SMD's radii (but at least 2 Å for metals), then converged the lowest candidates, followed each saddle downhill to both its ends by relaxations in short steps, and gave the vibrations, by differences of its forces. Its basis is def2-SVP on H to F, and def2-TZVP on heavier atoms without the main groups' f functions, with diffuse functions on N, chalcogens and halogens. Every structure, vibration and energy here is from DFT or beyond. ", "energies": "Final energies are single points by PySCF, in the def2-TZVPD basis with density fitting, in SMD's continuum of water at 25 °C, with SMD18's radii for Br and I and at least 2 Å for each metal. Elements past Kr have def2's scalar-relativistic core potentials, and there is no other relativity, no spin–orbit coupling and no counterpoise correction. The second continuum is C-PCM, with 1.2 times the van der Waals radii (1.32 Å for H, and at least 2.4 Å for metals) and no surface tensions. The values in a vacuum are on the same structures. There most ions with two or more negative charges don't bind their last electrons, which only the basis holds in. CCSD(T) is a composite estimate of its basis limit in a vacuum, with ωB97M-V's solvation energy added: Hartree–Fock in quadruple zeta, MP2's correlation extrapolated from triple and quadruple zeta (both by PySCF), and Psi4's DLPNO-CCSD(T) less its local MP2 in triple zeta, with its normal cut-offs, but for a tight one on pairs and looser ones on triples. The bases are jun-cc-pV(n+d)Z for H, B to F and Al to Cl, cc-pwCVnZ for the d block, and aug-cc-pwCVnZ less its highest diffuse shell for the heavier p block, with core potentials from Cu on. The d block's outer cores and the heavier p block's d shells are correlated, and other cores are frozen. On 14 small reactions of ours, the local approximation was 0.014 eV (0.6% of their mean size) from canonical CCSD(T) on average, and at most 0.04 eV (3%), and bound every complex a little too weakly.", "charges_and_bond_orders": "Charges, Wiberg's bond orders (both in intrinsic atomic orbitals) and frontier levels are ωB97M-V's in SMD. Atoms are numbered by their lines in that point's own structure, and angles are in degrees.", "free_energies": "A free energy adds to each method's energy the zero-point and thermal terms of a rigid rotor and harmonic oscillator, with Grimme's free-rotor entropy for soft modes, at 1 mol/L. Each state is the lowest arrangement that was found for it, with no symmetry number or entropy of conformers, so values are for one bond. Changes of conformer and of hydrogen bonds, the moves of protons away from an intermediate's centre or within the reactants' and products' complexes, and a metal's uptake of water are all taken to be fast.", "barriers_and_rates": "The barrier is the largest rise in free energy along the path, from the separate reactants, their complex, or any intermediate that is reached before that rise's top. B3LYP-D4, with estimated thermal terms, judges which minima off the path are so reached. But where such a minimum seemed deep enough to raise the barrier, and its way in lay within about 30 kJ/mol of that top, ωB97M-V at 25 °C settles it for all methods. Every method's barrier is along the path that is lowest by ωB97M-V, which needn't be its own lowest. Rates are Eyring's, with no tunnelling or recrossing. The continuum is that of pure water at 25 °C at every temperature, which is a rough stand-in for a hot or concentrated bath, and its own entropy is counted in the energy. Bringing molecules together costs a gas's entropy here, so a barrier from the separate reactants probably grows too fast with temperature, by roughly 15 kJ/mol in 100 K, and these rates give no reliable activation energy."}, "known_errors": "These calculations missed their check against measurements, in every method. On 31 measured rates of molecules in water, ωB97M-V's barriers are 13 kJ/mol (17%) off on average, which is over a hundredfold in rate. It orders 49 of 53 clearly different pairs of molecules' rates rightly, but its differences are about as far off as the measured ones are large. Against 19 etch rates of Si, Ge and their compounds, each taken as one site's barrier, it's 27 kJ/mol (30%) off, and orders only 16 of 21 clear pairs rightly, so it doesn't predict selectivities. Its 22 activation energies are 30 kJ/mol (51%) too low on average. No molecule tested an oxidation, fluoride's attack on Si, or any bond of Si or Ge but Si–O, and nothing tested HfO₂, ZrO₂, a low-k film or any III–V compound but AlN. For Si–Si and Si–H bonds, ωB97M-V's barriers are 4 kJ/mol (5%) off on average against five etch rates of silicon, in baths with no oxidant. In our oxidations by peroxides, ωB97M-V is on average 14 kJ/mol (about 12% of the barrier) above CCSD(T) at 100 highest saddles whose O–O is over 1.7 Å, by up to 49, but on average level with it at 292 shorter ones. So a barrier with a long O–O is probably too high, and its choice between two mechanisms with unlike O–O lengths is unreliable. The products' complex is the lowest oxidised form that was found, which may lie further steps beyond the last saddle. In our own tests, three new searches in place of the one, with an earlier and less thorough way of following them up, moved 102 barriers by 4 kJ/mol (6%) on average, 13 of them by over 10, and by at most 26. Converging and vibrating the structures again in a triple-zeta basis on every atom moved 21 smaller cases' barriers by 1.2 kJ/mol (1.4%) on average, and by at most 4. The forces leave out the grid's response. Adding it, on a finer grid, moved 34 structures' free energies by 0.3 kJ/mol on average (0.4% of a typical barrier), and by at most 3.", "separate_reactants": {"about": "The zero of every level is the cluster alone at 1 mol/L, and the etchant together with its waters at 1 mol/L, each in the continuum. That leaves out the coming together of Cl⁻, H₃O⁺ and H₂O₂ from a dilute bath, whose free energy is +42 kJ/mol by ωB97M-V at 1 mol/L, from three waters round each.", "cluster": {"centre": "Si2", "centre's_charge": 0.52, "centre's_neighbours": [{"atoms": "Si2–Si5", "group": "SiH₃, which leaves", "length_ang": 2.355, "bond_order": 0.95, "charge": 0.36}, {"atoms": "Si2–O1", "group": "OH", "length_ang": 1.682, "bond_order": 0.74, "charge": -0.9, "hydrogen_bonds_accepted": 0, "angle_from_the_leaving_atom": 111}, {"atoms": "Si2–Si3", "group": "SiH₃", "length_ang": 2.348, "bond_order": 0.97, "charge": 0.39, "angle_from_the_leaving_atom": 110}, {"atoms": "Si2–Si4", "group": "SiH₃", "length_ang": 2.355, "bond_order": 0.95, "charge": 0.36, "angle_from_the_leaving_atom": 109}], "highest_filled_eV": -9.275, "lowest_empty_eV": 0.667}, "etchant_with_its_waters": {"molecules": "H₂O₂ + Cl⁻ + H₃O⁺ + 2 H₂O", "highest_filled_eV": -9.955}}, "mechanism": "oxidation in several steps", "lowest_path_found": [{"point": "the reactants' complex", "molecules": "Si₄H₁₀O + H₂O₂ + Cl⁻ + H₃O⁺ + 2 H₂O", "free_energy_at_25_C_kJ_per_mol": {"ωB97M-V": 20.1, "PBE0-D3(BJ)": 15.0, "r²SCAN-D4": 16.0, "LC-ωPBE-D3(BJ)": 18.9, "ωB97M-V in C-PCM": 19.4}, "energy_without_thermal_terms_by_ωB97M-V_kJ_per_mol": -38.2, "centre": "Si2", "centre's_charge": 0.46, "centre's_neighbours": [{"atoms": "Si2–Si5", "group": "SiH₃, which leaves", "length_ang": 2.352, "bond_order": 0.96, "charge": 0.38}, {"atoms": "Si2–O1", "group": "OH", "length_ang": 1.699, "bond_order": 0.7, "charge": -0.83, "hydrogen_bonds_accepted": 2, "angle_from_the_leaving_atom": 110}, {"atoms": "Si2–Si3", "group": "SiH₃", "length_ang": 2.347, "bond_order": 0.98, "charge": 0.4, "angle_from_the_leaving_atom": 111}, {"atoms": "Si2–Si4", "group": "SiH₃", "length_ang": 2.353, "bond_order": 0.96, "charge": 0.37, "angle_from_the_leaving_atom": 111}]}, {"point": "saddle 1", "what": "Between the two ends of its descents, Si2–O6 forms and H22 moves from O6 to O9.", "unstable_mode_per_cm": "229i", "that_mode_mostly_changes": ["O6–H22", "O9–H22", "Si2–O6"], "free_energy_at_25_C_kJ_per_mol": {"ωB97M-V": 102.7, "PBE0-D3(BJ)": 100.4, "r²SCAN-D4": 89.2, "LC-ωPBE-D3(BJ)": 106.9, "ωB97M-V in C-PCM": 109.0}, "energy_without_thermal_terms_by_ωB97M-V_kJ_per_mol": 49.4, "centre": "Si2", "centre's_charge": 0.64, "centre's_neighbours": [{"atoms": "Si2–Si5", "group": "SiH₃, which leaves", "length_ang": 2.358, "bond_order": 0.93, "charge": 0.33}, {"atoms": "Si2–O1", "group": "OH", "length_ang": 1.713, "bond_order": 0.67, "charge": -0.86, "hydrogen_bonds_accepted": 1, "angle_from_the_leaving_atom": 120}, {"atoms": "Si2–Si3", "group": "SiH₃", "length_ang": 2.353, "bond_order": 0.94, "charge": 0.34, "angle_from_the_leaving_atom": 118}, {"atoms": "Si2–Si4", "group": "SiH₃", "length_ang": 2.442, "bond_order": 0.83, "charge": 0.2, "angle_from_the_leaving_atom": 93}, {"atoms": "Si2–O6", "group": "O(O)", "length_ang": 2.071, "bond_order": 0.27, "charge": -0.48, "hydrogen_bonds_accepted": 1, "angle_from_the_leaving_atom": 84}], "other_changing_bonds": [{"atoms": "O6–H22", "length_ang": 1.334, "bond_order": 0.32}, {"atoms": "O9–H22", "length_ang": 1.116, "bond_order": 0.52}]}, {"point": "intermediate 1", "what": "an adduct", "molecules": "Si₄H₁₁O₃⁻ + Cl⁻ + 2 H₃O⁺ + H₂O", "free_energy_at_25_C_kJ_per_mol": {"ωB97M-V": 97.4, "PBE0-D3(BJ)": 93.2, "r²SCAN-D4": 80.7, "LC-ωPBE-D3(BJ)": 105.1, "ωB97M-V in C-PCM": 109.7}, "energy_without_thermal_terms_by_ωB97M-V_kJ_per_mol": 35.9, "centre": "Si2", "centre's_charge": 0.65, "centre's_neighbours": [{"atoms": "Si2–Si5", "group": "SiH₃, which leaves", "length_ang": 2.422, "bond_order": 0.83, "charge": 0.28}, {"atoms": "Si2–O1", "group": "OH", "length_ang": 1.767, "bond_order": 0.57, "charge": -0.83, "hydrogen_bonds_accepted": 1, "angle_from_the_leaving_atom": 147}, {"atoms": "Si2–Si3", "group": "SiH₃", "length_ang": 2.408, "bond_order": 0.86, "charge": 0.26, "angle_from_the_leaving_atom": 93}, {"atoms": "Si2–Si4", "group": "SiH₃", "length_ang": 2.345, "bond_order": 0.95, "charge": 0.34, "angle_from_the_leaving_atom": 103}, {"atoms": "Si2–O6", "group": "O(O)", "length_ang": 1.881, "bond_order": 0.45, "charge": -0.51, "hydrogen_bonds_accepted": 1, "angle_from_the_leaving_atom": 78}]}, {"point": "saddle 2", "what": "Between the two ends of its descents, Si5–O6 forms, Si2–Si5 breaks, O6–O7 breaks, H12 moves from O1 to O7 and H30 moves from O11 to O1.", "unstable_mode_per_cm": "430i", "that_mode_mostly_changes": ["O6–O7", "Si5–O6"], "free_energy_at_25_C_kJ_per_mol": {"ωB97M-V": 115.7, "PBE0-D3(BJ)": 102.9, "r²SCAN-D4": 72.7, "LC-ωPBE-D3(BJ)": 135.4, "ωB97M-V in C-PCM": 128.3}, "energy_without_thermal_terms_by_ωB97M-V_kJ_per_mol": 55.4, "centre": "Si2", "centre's_charge": 0.71, "centre's_neighbours": [{"atoms": "Si2–Si5", "group": "SiH₃, which leaves", "length_ang": 2.486, "bond_order": 0.69, "charge": 0.29}, {"atoms": "Si2–O1", "group": "OH", "length_ang": 1.764, "bond_order": 0.57, "charge": -0.84, "hydrogen_bonds_accepted": 1, "angle_from_the_leaving_atom": 152}, {"atoms": "Si2–Si3", "group": "SiH₃", "length_ang": 2.392, "bond_order": 0.88, "charge": 0.29, "angle_from_the_leaving_atom": 91}, {"atoms": "Si2–Si4", "group": "SiH₃", "length_ang": 2.347, "bond_order": 0.95, "charge": 0.34, "angle_from_the_leaving_atom": 98}, {"atoms": "Si2–O6", "group": "O(O)", "length_ang": 1.778, "bond_order": 0.55, "charge": -0.54, "hydrogen_bonds_accepted": 1, "angle_from_the_leaving_atom": 70}], "other_changing_bonds": [{"atoms": "O1–H30", "length_ang": 1.456, "bond_order": 0.23}, {"atoms": "Si5–O6", "length_ang": 2.519, "bond_order": 0.15}, {"atoms": "O6–O7", "length_ang": 1.621, "bond_order": 0.81}, {"atoms": "O11–H30", "length_ang": 1.06, "bond_order": 0.59}]}, {"point": "the products' complex", "molecules": "Si₄H₁₀O₂ + Cl⁻ + H₃O⁺ + 3 H₂O", "free_energy_at_25_C_kJ_per_mol": {"ωB97M-V": -511.5, "PBE0-D3(BJ)": -488.9, "r²SCAN-D4": -501.3, "LC-ωPBE-D3(BJ)": -502.7, "ωB97M-V in C-PCM": -515.6}, "energy_without_thermal_terms_by_ωB97M-V_kJ_per_mol": -575.7, "centre": "Si2", "centre's_charge": 1.02, "centre's_neighbours": [{"atoms": "Si2–Si5", "group": "SiH₃(O), which leaves", "length_ang": 3.136, "bond_order": 0, "charge": 1.02}, {"atoms": "Si2–O1", "group": "OH", "length_ang": 1.662, "bond_order": 0.76, "charge": -0.88, "hydrogen_bonds_accepted": 1}, {"atoms": "Si2–Si3", "group": "SiH₃", "length_ang": 2.354, "bond_order": 0.94, "charge": 0.34}, {"atoms": "Si2–Si4", "group": "SiH₃", "length_ang": 2.353, "bond_order": 0.94, "charge": 0.35}, {"atoms": "Si2–O6", "group": "O(Si)", "length_ang": 1.668, "bond_order": 0.7, "charge": -1.0, "hydrogen_bonds_accepted": 1}]}], "barrier": {"at_25_C_kJ_per_mol": {"ωB97M-V": 115.7, "PBE0-D3(BJ)": 102.9, "r²SCAN-D4": 89.2, "LC-ωPBE-D3(BJ)": 135.4, "ωB97M-V in C-PCM": 128.3}, "range_over_the_methods_kJ_per_mol": 46.2, "that_range_as_percent_of_ωB97M-V's_barrier": 40, "by_ωB97M-V_it_runs": "from the separate reactants to saddle 2", "its_parts_by_ωB97M-V_kJ_per_mol": {"energy_in_a_vacuum": 73.7, "the_continuum": -18.4, "zero_point_energy": 2.2, "thermal_enthalpy": -2.3, "minus_T_times_entropy": 60.5}, "the_same_rise_by_the_structures'_B3LYP-D4_kJ_per_mol": 102.0}, "rates": [{"celsius": 25, "barrier_by_ωB97M-V_kJ_per_mol": 115.7, "log10_of_the_rate_per_second_with_1_mol_per_L_of_etchant_with_its_parts_together": {"ωB97M-V": -7.5, "PBE0-D3(BJ)": -5.2, "r²SCAN-D4": -2.8, "LC-ωPBE-D3(BJ)": -10.9, "ωB97M-V in C-PCM": -9.7}}, {"celsius": 80, "barrier_by_ωB97M-V_kJ_per_mol": 126.9, "log10_of_the_rate_per_second_with_1_mol_per_L_of_etchant_with_its_parts_together": {"ωB97M-V": -5.9, "PBE0-D3(BJ)": -4.0, "r²SCAN-D4": -2.0, "LC-ωPBE-D3(BJ)": -8.8, "ωB97M-V in C-PCM": -7.8}}], "another_path": {"mechanism": "oxidation in one step", "points": ["the reactants' complex", {"point": "saddle 3", "what": "Between the two ends of its descents, Si2–O6 forms, Si5–O6 forms, Si2–Si5 breaks, O6–O7 breaks, H22 moves from O6 to O9 and H25 moves from O9 to O7.", "unstable_mode_per_cm": "573i", "that_mode_mostly_changes": ["O6–O7", "Si2–O6", "Si5–O6"], "free_energy_at_25_C_kJ_per_mol": {"ωB97M-V": 130.4, "PBE0-D3(BJ)": 109.3, "r²SCAN-D4": 70.0, "LC-ωPBE-D3(BJ)": 154.6, "ωB97M-V in C-PCM": 127.4}, "energy_without_thermal_terms_by_ωB97M-V_kJ_per_mol": 76.1, "centre": "Si2", "centre's_charge": 0.63, "centre's_neighbours": [{"atoms": "Si2–Si5", "group": "SiH₃, which leaves", "length_ang": 2.455, "bond_order": 0.73, "charge": 0.41}, {"atoms": "Si2–O1", "group": "OH", "length_ang": 1.687, "bond_order": 0.71, "charge": -0.85, "hydrogen_bonds_accepted": 1, "angle_from_the_leaving_atom": 130}, {"atoms": "Si2–Si3", "group": "SiH₃", "length_ang": 2.401, "bond_order": 0.85, "charge": 0.31, "angle_from_the_leaving_atom": 89}, {"atoms": "Si2–Si4", "group": "SiH₃", "length_ang": 2.342, "bond_order": 0.97, "charge": 0.39, "angle_from_the_leaving_atom": 114}, {"atoms": "Si2–O6", "group": "OH(O)", "length_ang": 2.1, "bond_order": 0.3, "charge": -0.44, "hydrogen_bonds_accepted": 0, "angle_from_the_leaving_atom": 68}], "other_changing_bonds": [{"atoms": "Si5–O6", "length_ang": 2.568, "bond_order": 0.16}, {"atoms": "O6–O7", "length_ang": 1.707, "bond_order": 0.72}, {"atoms": "O6–H22", "length_ang": 1.03, "bond_order": 0.65}, {"atoms": "O9–H22", "length_ang": 1.563, "bond_order": 0.18}]}, "the products' complex"], "barrier_at_25_C_kJ_per_mol": {"ωB97M-V": 130.4, "PBE0-D3(BJ)": 109.3, "r²SCAN-D4": 70.0, "LC-ωPBE-D3(BJ)": 154.6, "ωB97M-V in C-PCM": 127.4}}, "net_reaction": {"about": "That bond's reaction with the neutral reagent, between separate molecules in the continuum with no explicit water, each at 1 mol/L but for water, which is pure. The path's own products may differ from these, as by taking up water. Against eight measured equilibria, ωB97M-V's net reactions are 28 kJ/mol (109%) too favourable for the four in which HF replaces a borate's OH, and 6 (47%) off on average for the rest.", "smiles": "OO + O[Si]([SiH3])([SiH3])[SiH3] >> O + O[Si]([SiH3])([SiH3])O[SiH3]", "free_energy_at_25_C_kJ_per_mol": {"ωB97M-V": -517.2, "PBE0-D3(BJ)": -489.3, "r²SCAN-D4": -503.6, "LC-ωPBE-D3(BJ)": -505.8, "CCSD(T)": -525.8, "ωB97M-V in C-PCM": -519.5}, "energy_without_thermal_terms_by_ωB97M-V_kJ_per_mol": -532.8}, "other_saddles_or_held_points": {"about": "These are the structures' own B3LYP-D4 energies, with no thermal terms, above the reactants' complex. None is on the paths above.", "list": [{"between": ["the reactants' complex", "an adduct"], "is_a_saddle": true, "energy_kJ_per_mol": 36.4, "changing_bonds_ang": ["O–H 1.23", "Si–Cl 2.84", "O–H 1.19"]}, {"between": ["the products' complex", "a side reaction's product"], "is_a_saddle": true, "energy_kJ_per_mol": 87.5, "changing_bonds_ang": ["Si–Si 2.50", "Si–O 2.53", "O–O 1.63"]}]}, "starts_in_the_search": 8503, "series": ["Si–SiH₃, with OH or SiH₃ on the centre, in which what changes is the number of SiH₃ groups on the centre", "Si(OH)–SiH₃, with SiH₃ or GeH₃ on the centre, in which what changes is the number of GeH₃ groups on the centre", "M(OH) with three M′H₃ groups, one of which leaves, in which what changes is the elements M and M′", "Si(SiH₃)(OH)R–SiH₃, in which what changes is the group R on the centre", "Si(SiH₃)₂(OH)–SiH₃ with each etchant"], "structures_ang": {"the separate cluster": ["O 1.769 0.957 -0.796", "Si 0.400 0.199 -0.180", "Si 0.738 -2.098 -0.523", "Si 0.139 0.630 2.121", "Si -1.545 0.896 -1.312", "H 1.812 1.925 -0.749", "H 1.955 -2.570 0.191", "H -0.440 -2.839 0.001", "H 0.890 -2.403 -1.970", "H 1.317 0.153 2.893", "H -0.026 2.088 2.373", "H -1.073 -0.075 2.619", "H -1.761 2.358 -1.143", "H -2.724 0.178 -0.758", "H -1.449 0.602 -2.767"], "the reactants' complex": ["O 0.216 -0.197 0.143", "Si 0.646 0.866 1.396", "Si 2.725 1.754 0.767", "Si -0.989 2.553 1.540", "Si 0.819 -0.325 3.418", "O 0.166 -3.117 -1.229", "O 1.278 -2.754 -0.390", "Cl -2.237 -1.973 0.406", "O -0.410 0.503 -2.297", "O -2.902 0.125 -1.853", "O 0.385 -1.591 -3.491", "H -0.618 -0.729 0.286", "H 2.618 2.448 -0.543", "H 3.740 0.673 0.654", "H 3.170 2.730 1.796", "H -2.315 1.964 1.863", "H -1.095 3.274 0.243", "H -0.623 3.526 2.603", "H 1.802 -1.433 3.285", "H 1.277 0.600 4.488", "H -0.496 -0.898 3.810", "H -0.638 -2.874 -0.691", "H 1.172 -1.779 -0.285", "H -1.432 0.417 -2.186", "H -0.059 0.320 -1.368", "H -0.216 -1.911 -4.182", "H -2.828 -0.528 -1.115", "H -3.347 0.897 -1.468", "H 0.292 -2.227 -2.739", "H -0.103 -0.313 -2.860"], "saddle 1": ["O 0.919 -0.371 0.969", "Si -0.766 -0.671 0.900", "Si -2.249 0.730 2.070", "Si -0.777 -2.468 2.553", "Si -1.661 -2.044 -0.796", "O -0.702 0.768 -0.588", "O -0.236 2.039 -0.065", "Cl 2.060 2.816 -3.575", "O 0.630 0.294 -2.587", "O 2.365 -1.062 -1.250", "O 2.174 2.538 -0.678", "H 3.249 -0.664 -1.222", "H -1.527 1.442 3.163", "H -3.291 -0.110 2.727", "H -2.954 1.757 1.254", "H 0.031 -3.666 2.160", "H -2.153 -2.985 2.825", "H -0.233 -2.059 3.888", "H -2.093 -1.379 -2.056", "H -2.845 -2.744 -0.226", "H -0.662 -3.088 -1.162", "H 0.010 0.559 -1.697", "H -0.854 2.680 -0.461", "H 2.189 2.702 -1.702", "H 1.040 1.121 -2.970", "H 1.393 -0.250 -2.181", "H 1.941 -0.828 -0.386", "H 2.443 3.365 -0.235", "H 1.190 2.331 -0.412", "H 1.368 -0.751 1.739"], "intermediate 1": ["O 0.680 -1.489 0.262", "Si 0.315 0.005 1.133", "Si -1.779 -0.959 1.829", "Si 1.536 0.051 3.134", "Si -0.616 2.239 1.035", "O 1.484 0.866 -0.063", "O 2.698 0.104 -0.445", "Cl 1.519 -1.417 -3.861", "O 0.548 1.017 -2.433", "O -1.943 0.142 -2.193", "O -0.575 -2.093 -1.815", "H 1.593 -1.466 -0.090", "H -2.857 -0.728 0.816", "H -2.274 -0.322 3.086", "H -1.772 -2.433 2.079", "H 2.845 0.753 2.997", "H 0.751 0.776 4.173", "H 1.822 -1.311 3.666", "H 0.319 3.341 1.411", "H -1.759 2.312 1.993", "H -1.178 2.602 -0.300", "H 0.922 0.995 -1.460", "H 3.370 0.497 0.141", "H 0.125 -1.980 -2.539", "H -0.436 0.811 -2.370", "H 0.955 0.236 -2.942", "H -2.539 0.214 -2.956", "H -2.456 0.442 -1.424", "H -1.222 -1.336 -1.960", "H -0.075 -1.871 -0.905"], "saddle 2": ["O 0.812 -1.531 0.322", "Si 0.357 -0.036 1.139", "Si -1.841 -0.832 1.646", "Si 1.499 0.012 3.189", "Si -0.446 2.316 1.111", "O 1.333 0.921 0.001", "O 2.651 0.186 -0.591", "Cl 1.492 -1.296 -3.917", "O 0.355 1.019 -2.397", "O -2.007 -0.086 -2.154", "O -0.401 -2.188 -1.781", "H 1.719 -1.431 -0.037", "H -2.868 -0.287 0.706", "H -2.233 -0.353 3.002", "H -2.007 -2.316 1.634", "H 2.846 0.637 3.050", "H 0.735 0.815 4.184", "H 1.697 -1.346 3.771", "H 0.533 3.344 1.567", "H -1.588 2.373 2.077", "H -0.998 2.783 -0.194", "H 0.743 1.025 -1.448", "H 3.314 0.591 -0.002", "H 0.265 -1.997 -2.523", "H -0.607 0.713 -2.316", "H 0.826 0.288 -2.926", "H -2.589 -0.072 -2.932", "H -2.558 0.192 -1.402", "H -1.123 -1.502 -1.905", "H 0.089 -1.945 -0.873"], "the products' complex": ["O -0.073 1.314 -0.627", "Si 0.428 1.272 0.958", "Si 2.375 2.593 1.036", "Si -1.291 1.936 2.421", "Si 2.091 -1.309 1.596", "O 0.790 -0.308 1.349", "O -1.468 -1.880 0.361", "Cl -3.043 0.590 -0.819", "O 1.213 -0.462 -2.306", "O -2.482 -1.294 -3.263", "O -0.506 -2.328 -1.981", "H -1.034 1.111 -0.792", "H 3.301 2.238 -0.071", "H 3.078 2.408 2.333", "H 1.990 4.023 0.900", "H -2.019 3.117 1.889", "H -0.679 2.312 3.725", "H -2.247 0.825 2.656", "H 3.335 -0.589 1.231", "H 2.134 -1.702 3.023", "H 1.919 -2.506 0.744", "H -0.759 -1.425 0.857", "H -2.085 -1.155 0.101", "H 2.097 -0.639 -1.947", "H 0.830 0.246 -1.734", "H 0.242 -1.630 -2.109", "H -2.773 -0.659 -2.562", "H -3.237 -1.889 -3.399", "H -1.288 -1.996 -2.557", "H -0.840 -2.215 -1.014"], "saddle 3": ["O 0.002 -1.267 0.268", "Si -0.425 0.066 1.209", "Si -2.373 -0.849 2.273", "Si 1.131 0.384 2.930", "Si -1.713 2.075 0.634", "O 0.646 1.345 -0.068", "O 2.214 1.326 -0.743", "Cl -1.648 -1.796 -2.239", "O -0.489 1.106 -2.386", "O 2.252 -1.200 -1.001", "O 1.313 -1.813 -3.305", "H 1.416 -1.339 -0.437", "H -3.310 -1.383 1.247", "H -3.108 0.145 3.101", "H -1.967 -1.976 3.160", "H 2.420 0.922 2.421", "H 0.564 1.339 3.917", "H 1.387 -0.909 3.619", "H -1.334 3.164 -0.291", "H -1.779 2.615 2.018", "H -3.048 1.553 0.237", "H 0.208 1.272 -0.997", "H 2.687 1.620 0.057", "H 0.355 -1.906 -3.081", "H 0.176 1.126 -3.092", "H -0.889 0.203 -2.431", "H 1.958 -1.447 -1.957", "H 2.367 -0.176 -0.955", "H 1.591 -2.687 -3.624", "H -0.604 -1.515 -0.484"]}, "run_times": ["search by a learned potential (OrbMol-v2) plus a model of solvation (30 atoms): 719 s on 32 vCPUs (AMD EPYC).", "convergence of saddles, with the descents to their ends, by B3LYP-D4 in C-PCM water, in PySCF, 6 runs (30 atoms): 59 to 2,082 s each on 16 vCPUs (AMD EPYC, Intel Xeon).", "relaxation of the lowest candidates by B3LYP-D4 in C-PCM water, in PySCF, 4 runs (30 atoms): 55 to 1,519 s each on 16 vCPUs (AMD EPYC, Intel Xeon).", "vibrations by B3LYP-D4 in C-PCM water, in PySCF, 6 runs (30 atoms): 716 to 872 s each on 32 vCPUs (AMD EPYC).", "def2-TZVPD single points in PySCF, in four functionals in SMD water, and in ωB97M-V also in C-PCM and a vacuum, 7 runs (30 atoms): 579 to 923 s each on 8 vCPUs (AMD EPYC, Intel Xeon).", "search by a learned potential (OrbMol-v2) plus a model of solvation, 3 runs (15 to 16 atoms): 21 to 351 s each on 16 vCPUs (AMD EPYC).", "relaxation of the lowest candidates by B3LYP-D4 in C-PCM water, in PySCF, 5 runs (3 to 16 atoms): 17 to 224 s each on 4 vCPUs (AMD EPYC).", "vibrations by B3LYP-D4 in C-PCM water, in PySCF, 2 runs (15 to 16 atoms): 125 to 168 s each on 16 vCPUs (AMD EPYC, Intel Xeon).", "vibrations by B3LYP-D4 in C-PCM water, in PySCF, 3 runs (3 to 15 atoms): 7 to 344 s each on 4 vCPUs (AMD EPYC).", "search by a learned potential (OrbMol-v2) plus a model of solvation, 2 runs (3 to 4 atoms): 10 to 60 s each on 4 vCPUs (AMD EPYC).", "def2-TZVPD single points in PySCF, in four functionals in SMD water, and in ωB97M-V also in C-PCM and a vacuum, 5 runs (3 to 16 atoms): 18 to 190 s each on 4 vCPUs (AMD EPYC)."]}